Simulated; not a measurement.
{"formula": "Ge2P2S6", "space_group": "Pc", "property": "Seebeck coefficient against doping and temperature", "of": {"carriers": "holes"}, "method": {"name": "Boltzmann equation at a constant relaxation time, on r²SCAN's bands with spin–orbit coupling and without rVV10", "program": "The DFT code and BoltzTraP2 26.3.1", "known_error": "In our only tests with gaps over 1 eV in r²SCAN, on three oxides and TiCoSb, whose gaps reach 2.2 eV, it fell short of all 14 measured coefficients, typically by a third. Our checks add no k-points between the lines that a note describes, so a value can occasionally be off by several times what they show, above all where many bands cross near an edge, as in a supercell."}, "notes": ["Each mass is that of one parabolic band with as many holes and the same conductivity or Seebeck coefficient.", "The values without an axis are for grains of all orientations side by side. In so low a symmetry the axes are the conductivity's principal ones, which are found anew at each doping and temperature.", "While one sign of carrier conducts, the coefficient depends on how the relaxation time changes with energy, and not on its length. The second set of values has scattering in proportion to the density of states, which in doped crystals missed measurements by more, nearly always falling short, and sometimes had the wrong sign.", "The highest power factor is sought among the dopings of 10¹⁷ to 10²¹ per cm³ that give the coefficient the carriers' own sign, and leave the Fermi level within 0.5 eV of the gap.", "Doping only moves the Fermi level in the static crystal's bands, which is crude at 10²¹ per cm³. Phonon drag and polarons are left out, and whether the crystal can be so doped or so heated isn't calculated.", "The remaining notes are on the crystal's structure and ground state.", "The gap in r²SCAN+rVV10 is typically 20 to 30% too narrow, by our tests."], "structure": {"cell": {"a": 6.398, "b": 7.442, "c": 11.456, "beta": 123.29}, "sites": [["Ge", "2a", 0, 0.0947, 0], ["Ge", "2a", 0.4294, 0.3554, 0.4645], ["P", "2a", 0.8321, 0.1365, 0.2346], ["P", "2a", 0.8292, 0.3556, 0.3659], ["S", "2a", 0.0524, 0.4567, 0.8591], ["S", "2a", 0.2018, 0.0715, 0.3388], ["S", "2a", 0.4757, 0.4519, 0.276], ["S", "2a", 0.649, 0.0689, 0.7574], ["S", "2a", 0.6759, 0.2262, 0.0384], ["S", "2a", 0.9667, 0.2328, 0.5529]], "relaxed_in": "r²SCAN+rVV10", "starting_structure": "a guess, made by putting other elements into another crystal's structure, and relaxing or resizing it with learned potentials"}, "values": {"net_doping_per_cm3": [1e+18, 1e+19, 1e+20, 1e+21], "seebeck_coefficient_microvolt_per_K": {"300 K": [590, 393, 211, 91], "600 K": [706, 508, 314, 137], "900 K": [752, 554, 356, 164]}, "seebeck_coefficient_with_scattering_by_density_of_states_microvolt_per_K": {"300 K": [512, 315, 129, 34], "600 K": [620, 423, 230, 78], "900 K": [685, 487, 291, 114]}, "seebeck_coefficient_by_axis_microvolt_per_K": {"best conducting": {"300 K": [594, 397, 215, 95], "600 K": [707, 509, 314, 133], "900 K": [747, 549, 351, 155]}, "second": {"300 K": [568, 371, 187, 70], "600 K": [686, 488, 295, 133], "900 K": [747, 549, 352, 169]}, "third": {"300 K": [632, 435, 252, 105], "600 K": [734, 536, 339, 152], "900 K": [774, 575, 377, 184]}}, "conductivity_over_relaxation_time_1e18_per_ohm_m_s": {"300 K": [0.016, 0.16, 1.5, 11], "600 K": [0.012, 0.12, 1.2, 9.6], "900 K": [0.0092, 0.092, 0.91, 7.9]}, "conductivity_over_relaxation_time_by_axis_1e18_per_ohm_m_s": {"best conducting": {"300 K": [0.026, 0.26, 2.5, 20], "600 K": [0.02, 0.2, 1.9, 16], "900 K": [0.015, 0.15, 1.5, 13]}, "second": {"300 K": [0.016, 0.16, 1.4, 8.0], "600 K": [0.0098, 0.097, 0.93, 6.9], "900 K": [0.0072, 0.071, 0.7, 5.9]}, "third": {"300 K": [0.0061, 0.061, 0.62, 6.1], "600 K": [0.0061, 0.061, 0.61, 5.5], "900 K": [0.0053, 0.053, 0.53, 4.8]}}, "fermi_level_below_the_valence_band_top_eV": {"300 K": [-0.11, -0.05, 0.02, 0.12], "600 K": [-0.29, -0.17, -0.05, 0.1], "900 K": [-0.5, -0.32, -0.14, 0.06]}, "conductivity_mass_in_electron_masses": {"300 K": [1.8, 1.8, 1.9, 2.5], "600 K": [2.4, 2.4, 2.4, 2.9], "900 K": [3.1, 3.1, 3.1, 3.6]}, "seebeck_mass_in_electron_masses": {"300 K": [2.1, 2.1, 2.3, 3.2], "600 K": [2.6, 2.6, 2.6, 2.7], "900 K": [2.5, 2.5, 2.5, 2.3]}, "highest_power_factor_over_relaxation_time_1e10_W_per_m_K2_s": {"300 K": 9.8, "600 K": 19, "900 K": 22}, "doping_at_that_power_factor_per_cm3": {"300 K": 7e+20, "600 K": 7e+20, "900 K": 8e+20}, "seebeck_coefficient_at_that_power_factor_microvolt_per_K": {"300 K": 107, "600 K": 168, "900 K": 186}, "gap_of_these_bands_eV": 2.37}, "ground_state": {"method": "r²SCAN+rVV10", "program": "dft", "energy_above_hull_meV_per_atom": 19, "magnetic_order": "none"}, "notes_on_the_results": {"notes": ["The bands have a gap of 2.37 eV, against a gap of 2.38 eV without spin–orbit coupling.", "Within 0.3 eV of their top, the valence bands have maxima at the zone-boundary point k = (0.5, 0, 0) (one valley), at the zone-boundary point k = (0.5, 0, −0.5) (one valley, in one spin–orbit branch, 0.10 eV lower) and at a point near k = (0.18, 0.5, −0.04) (2 valleys, 0.21 eV lower). Here k is in the reciprocal axes of the conventional cell. Valleys with a barrier of under 15 meV between them count as one. Where the coupling parts the spins, a valley that is named for a point may lie beside it. Where two bands cross, the interpolation can make the crossing look like a valley.", "The sums count the calculated bands' states within 1.2 eV of the band edges, with BoltzTraP2's limit on the Fermi function's argument (fd._FD_XMAX) set to 60. For the second set, our script finds the mean squared velocity at each energy in bins of 0.005 meV, on up to eight randomly shifted k-meshes.", "BoltzTraP2 interpolated the bands from 653 k-points that symmetry leaves distinct, and misses further points near the edges by about 1 meV. The crystal's lattice planes lie up to 9.6 Å apart, so each k-point near a band edge was put on a line of 12 across the zone, at right angles to those planes. As a check, the sums were repeated with lines of half as many, and with a Fourier series that is smoother from one line to the next, each time with other random shifts. That changes the given tables of Seebeck coefficients and conductivities by 1% or less, with a coefficient's size taken as at least 86 μV/K and at most 500."]}, "run_times": {"this_property": ["r²SCAN single point (20 atoms, 24 k-points): 17 s on 4 vCPUs (AMD EPYC).", "r²SCAN single point (20 atoms, 90 k-points): 13 s on 16 vCPUs (AMD EPYC).", "r²SCAN single point with band energies, 2 runs (20 atoms, 24 k-points): 14 s (bands at 33 k-points) and 28 s (bands at 75 k-points) on 16 vCPUs (AMD EPYC).", "r²SCAN single point with band energies (20 atoms, 24 k-points, bands at 9 k-points): 22 s on 4 vCPUs (AMD EPYC).", "r²SCAN+SOC single point with band energies, 3 runs (20 atoms, 24 k-points): from 25 s (bands at 32 k-points) to 3.2 min (bands at 101 k-points) on 16 vCPUs, summing to 4.9 min.", "r²SCAN+SOC single point with band energies, 2 runs (20 atoms, 24 k-points, bands at 208 k-points): 7.8 to 9.3 min each on 16 vCPUs (Intel Xeon).", "BoltzTraP2, band interpolation and Boltzmann transport, 3 runs (20 atoms, 32 bands): from 16 s to 30 s (both of those: 653 irreducible k-points) on 4 vCPUs (AMD EPYC), summing to 69 s.", "BoltzTraP2, band interpolation and search for valleys (20 atoms, 32 bands, 243 irreducible k-points): 3 s on 4 vCPUs (AMD EPYC).", "Together these used 6.2 vCPU-hours."]}}